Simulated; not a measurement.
{"molecule": "Rh(dmae)2", "what": "The cross section and rate for the ionisation of bis(2-dimethylaminoethoxo)rhodium by electrons, with its polarisability, in the gas", "formula": "C8H20N2O2Rh", "ligands": {"dmae": "2-dimethylaminoethoxo"}, "about": "Each species is calculated as one molecule in vacuum, in its lowest form found. Molecules are chosen to fill series, and some have never been made.", "series": ["The ions of M(dmae)2, in the gas", "The ions of RhX2, in the gas"], "method": {"structure": "The lowest form found of the neutral, a doublet, from starts that the learned potential OrbMol-v2 proposed. It was relaxed in ωB97X-D3(BJ), in PySCF.", "cross_section": "The binary-encounter-Bethe (BEB) model of Kim and Rudd (Phys. Rev. A 50, 3954), a formula with no fitted constant, on the binding and kinetic energies of Hartree–Fock orbitals from PySCF 2.15.1. Those are in def2-TZVP. The level with the largest share (92%) of the orbital that ωB97X-D3(BJ)'s ion lacks is moved to ωB97M-V's vertical ionisation energy, as is any that lies above that, and the others keep Hartree–Fock's energies, which are often too deep. The rates depend strongly on those levels, so they're rougher than the peak. It's the total over all the ions that a collision gives, but leaves out excitation followed by autoionisation. Orbitals of like energies are listed together. Atoms beyond Ne have that basis uncontracted, and SBKJC core potentials, after Huo and Kim (Chem. Phys. Lett. 319, 576). Ionisation from those cores is left out.", "on_G₀W₀'s_levels": "The same sum, on ωB97X-D3(BJ)'s orbitals in that basis, with their binding energies from PySCF's G₀W₀ (density-fitted, by analytic continuation), and with no level moved. Each estimates a band of the photoelectron spectrum, without spin–orbit coupling, though beyond about 20 eV a real band often breaks up into satellites. Levels that DFT puts deeper than 40 eV only keep DFT's energies, and are marked so. A level's make-up is Löwdin's, in the free atoms' orbitals. Each spin has levels of its own, which only roughly stand for the ion's multiplets.", "dipole_and_polarisability": "ωB97M-V without its VV10 term, in PySCF, with all electrons in x2c-TZVPPall and diffuse functions. The polarisability is the electronic part alone, from the dipole in small static fields."}, "checks_against_measurements": ["On 1 measured peak cross section of a transition metal's compound, BEB on Hartree–Fock's levels is off by 0.30 Å² (2.0%), but that is too few to judge. BEB on G₀W₀'s levels is off by 9.7%.", "The rates, and the cross sections away from the peak, aren't checked.", "On 23 measured first photoelectron bands of transition metals' compounds (mostly closed shells), G₀W₀ is off by a mean of 0.25 eV (2.6%) and at most 0.7 eV, which passes the limit of 5% that was set beforehand. Their deeper levels aren't checked.", "On 16 measured polarisabilities (of hydrides, halides, three metallocenes and OsO4), ωB97M-V is off by a mean of 0.31 Å³ (3.6%), which passes the limit of 6% that was set beforehand, as do its trends. It had no case like this one, so this counts as unchecked."], "vertical_ionisation_energy_eV": {"ωB97M-V": 6.72, "PBE0-D3(BJ)": 6.39, "r²SCAN-D4": 6.23, "B2GP-PLYP-D3(BJ)": 6.51}, "Hartree–Fock_orbitals_[binding_eV,kinetic_eV,electrons]": [[8.9, 64.2, 1, "moved to the ionisation energy"], [9.3, 70.1, 1], [9.4, 62.3, 1], [9.9, 53.8, 1], [10.4, 60.6, 4], [10.4, 76.3, 1], [10.6, 55.3, 1], [10.9, 71.5, 1], [11.1, 46.1, 2], [11.1, 76.7, 1], [12.4, 58.1, 2], [12.6, 42.8, 1], [13.0, 48.3, 2], [13.6, 37.8, 4], [13.6, 43.0, 1], [14.0, 47.5, 1], [14.1, 41.2, 4], [14.3, 31.1, 2], [14.4, 38.5, 1], [14.5, 43.3, 1], [14.8, 40.8, 2], [15.2, 30.1, 4], [15.7, 33.0, 2], [15.8, 38.4, 2], [16.1, 33.3, 2], [16.4, 33.6, 2], [17.3, 34.2, 4], [18.1, 29.7, 6], [18.5, 30.1, 2], [21.4, 39.3, 4], [23.5, 40.4, 4], [26.2, 36.8, 4], [26.9, 41.2, 4], [33.7, 58.3, 4], [34.6, 56.5, 4], [62.2, 65.3, 2], [63.9, 65.2, 2], [65.3, 65.1, 2], [101.4, 43.4, 2], [306.2, 436.0, 16], [424.4, 601.9, 4], [557.0, 794.5, 4]], "BEB_cross_section_Å²": {"8 eV": 0.13, "10 eV": 0.394, "12 eV": 1.36, "15 eV": 3.83, "20 eV": 10.4, "30 eV": 20.9, "50 eV": 30.4, "70 eV": 33.0, "100 eV": 32.9, "200 eV": 27.0, "500 eV": 16.2, "1000 eV": 9.94}, "its_peak": {"eV": 82, "Å²": 33.3}, "BEB_rate_coefficient_for_Maxwellian_electrons_m³_per_s": {"kT = 2 eV": {"value": 8.6e-16, "with_the_methods'_highest_and_lowest_ionisation_energies": [8.6e-16, 1e-15]}, "kT = 3 eV": {"value": 6.1e-15, "with_the_methods'_highest_and_lowest_ionisation_energies": [6.1e-15, 6.5e-15]}, "kT = 5 eV": {"value": 3.9e-14, "with_the_methods'_highest_and_lowest_ionisation_energies": [3.9e-14, 4e-14]}, "kT = 10 eV": {"value": 2.1e-13, "with_the_methods'_highest_and_lowest_ionisation_energies": [2.1e-13, 2.1e-13]}}, "on_G₀W₀'s_levels": {"G₀W₀_levels_[binding_eV,kinetic_eV,electrons,make-up]": [[6.8, 63.0, 1, "66% Rh 4d"], [7.0, 77.7, 1, "50% O 2p, 41% Rh 4d"], [7.1, 63.3, 1, "64% Rh 4d"], [7.4, 75.8, 2, "86% Rh 4d"], [7.8, 76.6, 2, "86% Rh 4d"], [8.4, 56.0, 1, "76% O 2p"], [9.0, 59.4, 3, "76% O 2p"], [9.2, 52.6, 1, "55% O 2p"], [9.8, 47.3, 2, "60% N 2p, 21% H 1s"], [10.3, 57.1, 2, "34% O 2p, 28% Rh 4d"], [10.4, 57.1, 1, "51% Rh 4d, 22% O 2p"], [11.5, 44.8, 2, "34% N 2p, 22% H 1s"], [12.6, 35.9, 2, "50% C 2p, 32% H 1s"], [12.6, 40.4, 4, "44% C 2p, 26% H 1s"], [12.8, 42.4, 2, "42% C 2p, 20% H 1s"], [13.1, 46.3, 2, "44% C 2p, 36% O 2p"], [13.2, 36.2, 2, "50% C 2p, 30% H 1s"], [13.4, 31.7, 2, "55% C 2p, 38% H 1s"], [13.5, 42.3, 2, "40% C 2p, 25% O 2p"], [14.1, 30.0, 4, "57% C 2p, 34% H 1s"], [14.3, 37.9, 2, "50% C 2p"], [14.4, 32.4, 2, "56% C 2p, 26% H 1s"], [14.9, 33.0, 4, "52% C 2p, 25% H 1s"], [15.8, 35.2, 4, "47% C 2p"], [16.6, 30.0, 8, "50% C 2p, 20% H 1s"], [19.1, 40.6, 4, "29% H 1s, 24% C 2p"], [20.8, 41.6, 4, "30% C 2s, 29% H 1s"], [23.1, 37.9, 4, "46% C 2s, 30% H 1s"], [23.4, 42.8, 4, "45% C 2s"], [28.4, 64.0, 4, "44% O 2s"], [29.2, 51.5, 4, "30% N 2s, 26% C 2s"], [55.0, 65.4, 3, "99% Rh 4p", "DFT's"], [55.9, 65.4, 3, "99% Rh 4p", "DFT's"], [88.9, 43.9, 2, "98% Rh 4s", "DFT's"], [280.2, 435.5, 16, "99% C 1s", "DFT's"], [393.4, 601.5, 4, "100% N 1s", "DFT's"], [521.2, 793.9, 4, "100% O 1s", "DFT's"]], "BEB_cross_section_Å²": {"8 eV": 0.394, "10 eV": 1.84, "12 eV": 3.9, "15 eV": 8.01, "20 eV": 16.5, "30 eV": 28.7, "50 eV": 38.8, "70 eV": 41.1, "100 eV": 40.2, "200 eV": 32.3, "500 eV": 19.1, "1000 eV": 11.7}, "its_peak": {"eV": 75, "Å²": 41.1}, "BEB_rate_coefficient_for_Maxwellian_electrons_m³_per_s": {"kT = 2 eV": 2.3e-15, "kT = 3 eV": 1.3e-14, "kT = 5 eV": 6.7e-14, "kT = 10 eV": 3e-13}, "agreement": "Its first level, at 6.75 eV, is within 1% of ωB97M-V's vertical ionisation energy without its spin–orbit shift. Its peak is 24% above that on Hartree–Fock's levels, and its rate at kT = 3 eV is 113% above theirs."}, "in_ωB97M-V": {"dipole_moment_D": 0.11, "mean_polarisability_Å³": 23.5}, "atoms_in_ωB97X-D3(BJ)_Å": "Rh 0.000 0.000 0.000; O 0.423 -0.195 -1.895; C -0.657 0.128 -2.724; C -1.977 -0.178 -2.022; N -1.951 0.386 -0.648; C -2.956 -0.252 0.216; C -2.171 1.842 -0.657; H -0.626 1.198 -3.022; H -0.620 -0.454 -3.667; H -2.072 -1.269 -1.915; H -2.857 0.198 -2.580; H -2.790 -1.337 0.223; H -2.827 0.124 1.240; H -3.979 -0.038 -0.146; H -2.056 2.221 0.367; H -1.425 2.328 -1.297; H -3.185 2.082 -1.031; O -0.398 0.308 1.885; C 0.745 0.279 2.691; C 1.792 -0.657 2.094; N 1.956 -0.361 0.647; C 2.761 0.853 0.432; C 2.575 -1.488 -0.068; H 0.501 -0.077 3.711; H 1.174 1.297 2.813; H 2.767 -0.599 2.615; H 1.420 -1.690 2.165; H 2.779 1.076 -0.643; H 2.305 1.701 0.958; H 3.795 0.707 0.799; H 2.580 -1.261 -1.142; H 3.606 -1.663 0.292; H 1.973 -2.392 0.093", "run_times": ["ωB97X-D3(BJ) relaxations of a neutral species, with its vibrations, and its single points in four functionals and with spin–orbit coupling, and its ions at that structure, its Hartree–Fock orbitals and its dipole in small fields, in PySCF (33 atoms): 4,481 s on 16 vCPUs (AMD EPYC).", "ωB97X-D3(BJ) single points of a neutral and its cation, with the neutral's Hartree–Fock orbitals and G0W0 levels, in PySCF (33 atoms): 1,849 s on 16 vCPUs (AMD EPYC)."]}